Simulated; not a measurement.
{"film": "amorphous Ga–Zn oxide (Ga:Zn = 1:1)", "defect": "one H in an oxygen vacancy", "method": "Plane-wave PAW DFT in VASP 6.6.1, with the potentials In_d, Ga_d_GW, Zn, O and H, at 450 eV, in a periodic amorphous cell of about 72 metal atoms, made self-consistent at the one k-point (¼, ¼, ¼). Each run begins with a rough one in PBEsol, which in a charged cell gives a BRMIX warning, as it starts from neutral atoms. Every run is a single point at a structure that r²SCAN relaxed in our DFT code, in a cell that a learned potential had quenched. A defect's structure is a minimum from a search about one site. It needn't be the lowest there, nor its charge the stable one. The cell has one defect for about 100 O, and a uniform background cancels any charge. Its O are matched to the perfect film's by the least movement, which also names any vacant site, and a distance from the defect is from the nearest of that site and its H. r²SCAN and LAK are meta-GGAs, and HSE06 is a screened hybrid. A hyperfine coupling, as ESR or ENDOR sees it, is between the cell's one unpaired electron and a nucleus, with the atoms at rest, scalar relativity and no spin–orbit coupling. It has an isotropic (Fermi contact) part and a dipolar one, and its principal values include both. The core's polarisation is included for O, and left out for the metals. The nuclear g-factors are 5.586 for ¹H, −0.758 for ¹⁷O, 1.231 for ¹¹⁵In, 1.344 for ⁶⁹Ga and 0.350 for ⁶⁷Zn, from PySCF's table. An atom's spin is that within its own sphere, so the atoms' spins add up to less than one, and H's small sphere holds only about 37% of a neutral H atom's. The spread is the share of the atoms over which the spin lies, by the participation ratio of their spins' sizes. The pattern's standard deviation is that in field of all the ESR lines together, resolved splittings included, from the couplings of all the cell's In, Ga and H, taken as those isotopes, over all directions, at a g of 2 and in a much greater field. It isn't one line's width, and where one nucleus gives most of it, ESR may see separate lines. In, Ga and Zn count as bonded to O within 2.65, 2.35 and 2.5 Å, and to H within 2.45, 2.2 and 2.25, and H to O within 1.3.", "film's_making": "The film is modelled by 8 cubic, periodic and stoichiometric cells of 162 atoms, with no surface and no hydrogen of their own. A learned potential cooled each from a melt, at 10 K/ps from 1,900 to 700 K, at no pressure. r²SCAN relaxed the cells to zero pressure, though a cube keeps a shear stress of about 1 GPa, and aged them: it put a vacancy (neutral, and +2) or a proton at each O, or a hydride beside each metal atom, relaxed, undid that and relaxed again, and kept any form that was over 0.04 eV lower with no O–O or metal–metal bond. A wider search can still find lower ones. A sputtered or ALD film isn't made so, and its structure may differ.", "known_errors": "Such a form is almost never the stable one, and many sites have none. Of about 2,100, 99% lay over the mean of the two neighbouring charges in HSE06, and a neutral H atom by 1.7 to 3.2 eV. In eight small radicals in r²SCAN, each element's largest principal values were on average within 3% of those of PySCF with all electrons. In another, whose spin lies in a p orbital of O, r²SCAN's isotropic part there was 50% too large, and HSE06's 4%. At a Zn with spin in its d shell, the core's term that is left out can exceed the isotropic coupling. In six defects' cells in r²SCAN, four k-points moved the largest isotropic coupling by at most 3%, though in three the gap closed, so a larger cell, which wasn't tried, might not hold the electron so. LAK's and HSE06's values are at r²SCAN's structure, and would differ at their own. No second code has repeated a film.", "lab_check": "Against the largest principal values at ten nuclei, of interstitial Zn in ZnSe, H in CaF₂, muonium in MgO and the radicals ZnH, GaO and InO, HSE06's median miss was 5%, with eight within 30%, which passes our bars of 15% and three quarters. r²SCAN's was 5%, and LAK's 6%. But the only Ga and In among them, in GaO and InO, were 46 and 68% too small in HSE06, 30 and 44% in r²SCAN, and 10 and 12% in LAK. We found no measured coupling of a vacancy, or in a film.", "series": "Hyperfine couplings: single H atoms in oxygen vacancies in amorphous Ga–Zn oxide (Ga:Zn = 1:1)", "cell": {"name": "cell 4, site 106", "atoms_with_no_defect": "Ga36 Zn36 O90", "side_Å": 12.64, "film's_density_g/cm³": 5.17}, "charge": "0", "hydrogen_is": "H on metal", "metals_about_the_vacant_site_in_the_perfect_film": "GaZn2", "atoms_within_4_Å_of_the_defect_or_described_below,_by_their_numbers_in_this_cell,_xyz_in_Å": "the vacant site: -0.04 0.64 0.13; H 161: 0.00 0.00 0.00; Zn 36: 1.40 0.95 -0.23; Zn 38: -0.71 -1.02 -0.98; O 141: -0.10 2.51 0.08; Ga 24: -1.13 2.67 1.58; O 117: 2.60 -0.49 -0.66; O 84: -2.05 1.20 2.11; O 128: -2.17 -1.58 1.15; Ga 33: -0.12 3.10 -1.64; O 106: -0.29 -2.99 -0.40; O 103: 1.63 2.47 -1.84; O 122: -2.42 -0.86 -1.84; O 143: 2.76 1.96 0.98; O 73: 0.05 -1.72 -2.81; Ga 3: -3.18 -0.06 1.34; O 83: 0.30 2.91 2.79; O 104: -1.35 2.26 -2.71; O 140: 1.83 -2.71 1.61; Zn 61: 2.99 -2.30 0.08; Zn 50: -2.76 0.86 -2.57; Zn 68: -1.41 -2.16 2.84; Ga 26: 1.98 3.23 2.14; Zn 39: -2.12 -3.28 0.16; Ga 8: 0.55 -3.33 -2.05; Zn 42: -2.81 4.58 0.93; Ga 19: -1.87 -5.43 2.14", "electrons": "one more than O²⁻, OH⁻, H⁻ and H₂ need", "spin's_spread": {"r²SCAN": 0.041, "LAK": 0.041, "HSE06": 0.037}, "atom_with_the_most_spin_in_its_sphere": {"r²SCAN": "Ga 24", "LAK": "Ga 24", "HSE06": "Ga 24"}, "nuclei,_which_are_any_H_and_the_atoms_with_the_most_spin_or_contact_density": [{"nucleus": "¹H of atom 161", "neighbours_(and_how_many_O_each_metal_has)": "Zn at 1.58 Å (3 O), Zn at 1.71 Å (4 O); nearest O at 2.51 and 2.73 Å", "spin_in_s,_p_and_d": {"r²SCAN": "0.003 0.000 0.000", "LAK": "0.003 0.000 0.000", "HSE06": "0.002 0.000 0.000"}, "isotropic_coupling_MHz": {"r²SCAN": 11.5, "LAK": 9.9, "HSE06": 8.2}, "principal_values_MHz": {"r²SCAN": [10.3, 10.8, 13.3], "LAK": [8.7, 9.2, 11.8], "HSE06": [7.0, 7.5, 10.1]}}, {"nucleus": "⁶⁹Ga of atom 24", "neighbours": "O at 1.82, 1.83 and 1.88 Å; nearest metal Zn at 2.63 Å", "from_the_defect_Å": 2.72, "in_the_perfect_film": "O at 1.80, 1.84, 1.85 and 1.88 Å; nearest metal Zn at 3.12 Å", "moved_from_there_Å": 0.95, "spin_in_s,_p_and_d": {"r²SCAN": "0.087 0.103 0.013", "LAK": "0.091 0.105 0.012", "HSE06": "0.093 0.111 0.015"}, "isotropic_coupling_MHz": {"r²SCAN": 1659, "LAK": 1732, "HSE06": 1759}, "principal_values_MHz": {"r²SCAN": [1588, 1591, 1798], "LAK": [1656, 1658, 1882], "HSE06": [1684, 1686, 1908]}}, {"nucleus": "⁶⁷Zn of atom 42", "neighbours": "O at 1.90, 1.92 and 2.00 Å; nearest metal Ga at 2.63 Å", "from_the_defect_Å": 4.88, "in_the_perfect_film": "O at 1.89, 1.89, 2.08 and 2.21 Å; nearest metal Zn at 2.98 Å", "moved_from_there_Å": 0.2, "spin_in_s,_p_and_d": {"r²SCAN": "0.038 0.052 0.023", "LAK": "0.038 0.054 0.021", "HSE06": "0.041 0.055 0.021"}, "isotropic_coupling_MHz": {"r²SCAN": 169, "LAK": 162, "HSE06": 175}, "principal_values_MHz": {"r²SCAN": [154, 159, 192], "LAK": [147, 152, 186], "HSE06": [161, 165, 199]}}, {"nucleus": "¹⁷O of atom 84", "neighbours_(and_how_many_O_each_metal_has)": "Ga at 1.82 Å (3 O), Ga at 1.86 Å (4 O), Zn at 2.00 Å (4 O)", "from_the_defect_Å": 2.88, "in_the_perfect_film": "Ga at 1.80 Å (4 O), Ga at 1.85 Å (4 O), Zn at 1.98 Å (4 O)", "moved_from_there_Å": 0.24, "spin_in_s,_p_and_d": {"r²SCAN": "0.006 0.081 0.000", "LAK": "0.006 0.084 0.000", "HSE06": "0.006 0.077 0.000"}, "isotropic_coupling_MHz": {"r²SCAN": -49.1, "LAK": -52.6, "HSE06": -47.8}, "principal_values_MHz": {"r²SCAN": [-32.8, -33.0, -81.6], "LAK": [-36.6, -37.1, -83.9], "HSE06": [-32.0, -32.1, -79.2]}}, {"nucleus": "¹⁷O of atom 141", "neighbours_(and_how_many_O_each_metal_has)": "Ga at 1.82 Å (4 O), Ga at 1.83 Å (3 O), Zn at 2.19 Å (4 O)", "from_the_defect_Å": 1.87, "in_the_perfect_film": "Ga at 1.85 Å (4 O), Ga at 1.85 Å (4 O), Zn at 2.21 Å (4 O), Zn at 2.36 Å (5 O)", "moved_from_there_Å": 1.19, "spin_in_s,_p_and_d": {"r²SCAN": "0.005 0.064 0.000", "LAK": "0.005 0.066 0.000", "HSE06": "0.005 0.061 0.000"}, "isotropic_coupling_MHz": {"r²SCAN": -40.2, "LAK": -42.7, "HSE06": -39.0}, "principal_values_MHz": {"r²SCAN": [-27.2, -27.6, -65.9], "LAK": [-30.3, -30.4, -67.4], "HSE06": [-26.2, -26.9, -64.0]}}, {"nucleus": "⁶⁹Ga of atom 19", "neighbours": "O at 1.81, 1.83, 1.83 and 1.89 Å; nearest metal Zn at 2.81 Å", "from_the_defect_Å": 6.13, "in_the_perfect_film": "O at 1.78, 1.83, 1.84 and 1.89 Å; nearest metal Zn at 2.81 Å", "moved_from_there_Å": 0.08, "spin_in_s,_p_and_d": {"r²SCAN": "0.004 0.004 0.001", "LAK": "0.004 0.004 0.001", "HSE06": "0.004 0.004 0.001"}, "isotropic_coupling_MHz": {"r²SCAN": 77.3, "LAK": 71.5, "HSE06": 66.5}, "principal_values_MHz": {"r²SCAN": [73.8, 74.6, 83.6], "LAK": [68.0, 68.6, 78.0], "HSE06": [63.1, 63.8, 72.6]}}, {"nucleus": "⁶⁷Zn of atom 38", "neighbours": "O at 1.93, 2.10 and 2.11 Å; H at 1.58 Å; nearest metal Ga at 2.84 Å", "from_the_defect_Å": 1.58, "in_the_perfect_film": "O at 1.92, 1.98, 2.11, 2.28 and 2.32 Å; nearest metal Zn at 2.82 Å", "moved_from_there_Å": 0.28, "spin_in_s,_p_and_d": {"r²SCAN": "0.002 0.001 0.000", "LAK": "0.002 0.001 0.000", "HSE06": "0.001 0.001 0.000"}, "isotropic_coupling_MHz": {"r²SCAN": 7.7, "LAK": 6.9, "HSE06": 5.3}, "principal_values_MHz": {"r²SCAN": [7.4, 7.4, 8.3], "LAK": [6.7, 6.7, 7.5], "HSE06": [5.1, 5.1, 5.7]}}], "ESR_pattern's_standard_deviation_mT": {"whole": {"r²SCAN": 66.5, "LAK": 69.4, "HSE06": 70.5}, "without_the_nucleus_that_adds_most": {"r²SCAN": 3.3, "LAK": 3.0, "HSE06": 2.8}}, "run_times": ["r²SCAN single point with spin, and hyperfine couplings, in VASP (162 atoms): 1,522 s on 16 vCPUs (AMD EPYC).", "LAK single point with spin, and hyperfine couplings, in VASP (162 atoms): 1,413 s on 16 vCPUs (Intel Xeon).", "HSE06 single point with spin, and hyperfine couplings, in VASP (162 atoms): 3,447 s on 32 vCPUs (AMD EPYC)."]}